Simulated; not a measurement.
{"material": "LaPd₃ on AlN(000-1)", "family": "contacts to nitride semiconductors", "design": {"semiconductor": "AlN", "face": "(000-1)", "contact": "LaPd3"}, "name": "LaPd₃ on AlN(000-1)", "semiconductor": "AlN", "semiconductor_face": "(000-1)", "contact": "LaPd3", "contact_structure": "relaxed from COD 1523422", "contact_space_group": "Pm-3m", "spin": "none, so any magnetic order is left out", "terminating_element": null, "segregated_element": null, "method": "Periodic cells of alternating semiconductor and contact, each with two interfaces and its own orientation of the contact, which takes the strain. The learned potential PET-MAD chose each cell's endings and arrangement. Our DFT code then relaxed all but the semiconductor's middle in r²SCAN (PAW, 480 eV). A barrier joins r²SCAN's Fermi level to the bulk's HSE06 band edges through the electrostatic potential in that middle, with spin–orbit coupling in the valence edge. It is the named face's, and the interface energy is the mean of that face's and the opposite one's. The interface energy is against the bulk semiconductor and the strained contact, whose strain energy is the learned potential's, at the chemical potentials given, which are in the middle of any range that is left free, and against the pure element for any added atoms. That with no reservoir has each cell at the potentials that favour it least, of those that the two crystals allow. A relaxation has settled once its forces are under 0.12 eV/Å and the next step promises under 0.03 eV, or once they are under 0.35 eV/Å and two steps have gained under 0.03 eV.", "check_against_measurements": {"summary": "This method failed its comparison with measurements on such contacts. Against published electron barriers of 13 contacts on GaN and AlN, it was 1.16 eV off (root mean square), though studies of n-type and p-type layers differ by more than that among themselves. Within one study, the difference between two contacts was 1.00 eV off, which is worse than the 0.42 eV of predicting none. AlGaN₂, BN, most compounds and interface energies are unchecked. That comparison came before the search was made to favour stoichiometric faces, and a rerun of most of its cases was still worse than predicting none. The calculated gaps of GaN and AlN are 3.15 and 5.61 eV, against a measured 3.43 (Liu et al., MRS Proceedings) and 6.02 (Physical Review B 82, 075208, 2010). So these values are this method's, and aren't known to be a real contact's.", "properties": {}}, "notes": ["with one cell, the barrier is that of the arrangement found, and another search could give a different one", "on this polar face the barrier is rough, as the potential's slope in the semiconductor's middle is followed in a straight line to the face", "every interface is clean and at 0 K; the search lets the outer 3 to 4 Å of each crystal mix, which for a reactive metal can take up most or all of the contact, as that may be only 11 Å thick", "the search is short and can miss the lowest arrangement, and the barriers have no image lowering or band bending", "the k-mesh is shifted to leave out the zone's centre, so states at a band's very edge aren't sampled; a negative barrier means that the Fermi level lies in the band, and its size is rough", "VASP supplied the band edges' small steps from the k-mesh to the true extrema, and the spin–orbit shift", "in choosing the cells, any more or less N than a stoichiometric face has was priced at whichever end of the semiconductor's range of chemical potentials favours it least", "the search could add or remove outer atoms, so the element that meets the contact needn't be the one that usually ends this face"], "electron_barrier_eV": 2.48, "hole_barrier_eV": 3.13, "hse06_band_gap_eV": 5.61, "interface_energy_J_per_m2": 1.7, "interface_energy_with_no_reservoir_J_per_m2": 2.36, "values_are": "means over the cells", "cells_without_a_result": 0, "barrier_standard_error_eV": 0.27, "barrier_standard_error_is": "from the 0.27 eV by which such a contact's cells usually scatter", "chemical_potentials_against_the_elements_eV": {"Al": -1.63, "N": -1.63, "La": -1.66, "Pd": -0.55}, "cells": [{"contact_face": "(111)", "contact_strains_percent": [4.6, 4.6], "area_angstrom2": 33.4, "formula": "Al36La7N36Pd16", "electron_barrier_eV": 2.48, "hole_barrier_eV": 3.13, "interface_energy_J_per_m2": 1.7, "rough_electron_barrier_at_the_opposite_face_eV": 2.5, "k_mesh": [6, 6, 1], "largest_force_eV_per_angstrom": 0.044, "relaxation_settled": true, "thickest_mixed_layer_angstrom": 0.0, "contact_atoms": 23, "contact_atoms_over_3.6_angstrom_from_the_semiconductors": 16, "structure_from_the_learned_potential": {"lattice_angstrom": [[6.212, 0.0, 0.0], [3.106, 5.38, 0.0], [3.883, 1.346, 36.726]], "species": ["La", "Pd", "Pd", "Pd", "La", "Pd", "Pd", "Pd", "Al", "Al", "Al", "Al", "N", "N", "N", "N", "Al", "Al", "Al", "Al", "N", "N", "N", "N", "Al", "Al", "Al", "Al", "N", "N", "N", "N", "Al", "Al", "Al", "Al", "N", "N", "N", "N", "Al", "Al", "Al", "Al", "N", "N", "N", "N", "Al", "Al", "Al", "Al", "N", "N", "N", "N", "Al", "Al", "Al", "Al", "N", "N", "N", "N", "Al", "Al", "Al", "Al", "N", "N", "N", "N", "Al", "Al", "Al", "Al", "N", "N", "N", "N", "La", "La", "Pd", "Pd", "Pd", "Pd", "La", "Pd", "La", "Pd", "Pd", "Pd", "La", "Pd", "Pd"], "cartesian_positions_angstrom": [[7.768, 4.486, -14.958], [4.661, 4.392, -14.977], [3.19, 1.843, -14.977], [6.166, 1.823, -14.997], [1.565, 0.89, -12.92], [4.673, 0.879, -12.466], [3.097, 3.59, -12.465], [6.237, 3.594, -12.465], [4.66, 2.689, -10.337], [9.24, 5.335, -10.284], [7.767, 2.782, -10.281], [6.295, 5.332, -10.279], [1.555, 0.896, -9.892], [4.66, 0.917, -9.62], [6.194, 3.575, -9.62], [3.126, 3.577, -9.622], [1.553, 0.896, -7.801], [3.117, 3.58, -7.716], [4.659, 0.909, -7.715], [6.202, 3.58, -7.715], [3.093, 0.007, -7.194], [1.554, 2.674, -7.194], [0.014, 0.007, -7.194], [4.659, 2.689, -7.144], [0.007, 0.003, -5.265], [7.766, 2.683, -5.265], [6.207, 5.383, -5.265], [4.66, 2.69, -5.244], [4.659, 0.891, -4.694], [6.216, 3.588, -4.694], [1.553, 0.896, -4.686], [3.102, 3.588, -4.694], [4.659, 0.897, -2.781], [6.212, 3.586, -2.781], [1.553, 0.897, -2.781], [3.106, 3.586, -2.781], [0.0, 0.0, -2.193], [7.765, 2.69, -2.193], [6.212, 5.38, -2.193], [4.659, 2.69, -2.193], [0.0, 0.0, -0.294], [7.765, 2.69, -0.294], [6.212, 5.38, -0.294], [4.659, 2.69, -0.294], [4.659, 0.897, 0.294], [6.212, 3.586, 0.294], [1.553, 0.897, 0.294], [3.106, 3.586, 0.294], [4.659, 0.897, 2.193], [6.212, 3.586, 2.193], [1.553, 0.897, 2.193], [3.106, 3.586, 2.193], [0.0, 0.0, 2.781], [7.765, 2.69, 2.781], [6.212, 5.38, 2.781], [4.659, 2.69, 2.781], [0.002, 0.0, 4.675], [7.766, 2.689, 4.675], [6.212, 5.38, 4.673], [4.66, 2.69, 4.679], [4.658, 0.893, 5.279], [6.214, 3.588, 5.28], [1.554, 0.896, 5.283], [3.104, 3.587, 5.279], [3.098, 3.591, 7.163], [4.655, 0.884, 7.165], [6.221, 3.596, 7.167], [1.556, 0.895, 7.172], [4.662, 2.688, 7.743], [3.106, 5.38, 7.781], [7.765, 2.69, 7.784], [3.105, 0.001, 7.806], [4.666, 2.685, 9.587], [0.03, 0.02, 9.665], [1.551, 2.656, 9.67], [3.084, 0.014, 9.714], [1.549, 0.898, 10.293], [3.119, 3.579, 10.325], [4.663, 0.899, 10.358], [6.212, 3.584, 10.361], [7.945, 4.398, 12.195], [4.767, 2.656, 12.43], [1.094, 1.145, 12.422], [5.461, 0.52, 14.66], [6.951, 3.106, 14.654], [3.495, 3.378, 14.84], [2.35, 0.457, 14.805], [7.048, 4.907, 17.009], [5.411, 2.267, 17.087], [3.964, 5.015, 17.122], [2.308, 2.152, 17.123], [6.968, 1.366, 19.458], [8.561, 4.033, 19.347], [3.9, 1.328, 19.428], [5.468, 4.043, 19.429]]}, "structure_relaxed_in_r2scan": {"lattice_angstrom": [[6.212, 0.0, 0.0], [3.106, 5.38, 0.0], [3.864, 1.373, 36.846]], "species": ["La", "Pd", "Pd", "Pd", "La", "Pd", "Pd", "Pd", "Al", "Al", "Al", "Al", "N", "N", "N", "N", "Al", "Al", "Al", "Al", "N", "N", "N", "N", "Al", "Al", "Al", "Al", "N", "N", "N", "N", "Al", "Al", "Al", "Al", "N", "N", "N", "N", "Al", "Al", "Al", "Al", "N", "N", "N", "N", "Al", "Al", "Al", "Al", "N", "N", "N", "N", "Al", "Al", "Al", "Al", "N", "N", "N", "N", "Al", "Al", "Al", "Al", "N", "N", "N", "N", "Al", "Al", "Al", "Al", "N", "N", "N", "N", "La", "La", "Pd", "Pd", "Pd", "Pd", "La", "Pd", "La", "Pd", "Pd", "Pd", "La", "Pd", "Pd"], "cartesian_positions_angstrom": [[7.764, 4.486, -14.96], [4.657, 4.428, -15.02], [3.17, 1.833, -15.021], [6.176, 1.815, -15.029], [1.573, 0.906, -12.922], [4.679, 0.932, -12.517], [3.146, 3.584, -12.519], [6.197, 3.574, -12.508], [4.662, 2.692, -10.35], [9.241, 5.336, -10.303], [7.758, 2.781, -10.3], [6.288, 5.329, -10.297], [1.555, 0.897, -9.856], [4.658, 0.909, -9.617], [6.198, 3.579, -9.605], [3.115, 3.58, -9.618], [1.554, 0.897, -7.832], [3.114, 3.581, -7.74], [4.658, 0.906, -7.739], [6.203, 3.581, -7.732], [3.092, 0.009, -7.182], [1.554, 2.673, -7.182], [0.014, 0.008, -7.185], [4.657, 2.689, -7.139], [0.007, 0.004, -5.277], [7.765, 2.682, -5.275], [6.205, 5.384, -5.275], [4.658, 2.69, -5.256], [4.659, 0.892, -4.683], [6.215, 3.588, -4.684], [1.553, 0.896, -4.675], [3.102, 3.589, -4.683], [4.659, 0.897, -2.781], [6.212, 3.586, -2.781], [1.553, 0.897, -2.781], [3.106, 3.586, -2.781], [0.0, 0.0, -2.193], [7.765, 2.69, -2.193], [6.212, 5.38, -2.193], [4.659, 2.69, -2.193], [0.0, 0.0, -0.294], [7.765, 2.69, -0.294], [6.212, 5.38, -0.294], [4.659, 2.69, -0.294], [4.659, 0.897, 0.294], [6.212, 3.586, 0.294], [1.553, 0.897, 0.294], [3.106, 3.586, 0.294], [4.659, 0.897, 2.193], [6.212, 3.586, 2.193], [1.553, 0.897, 2.193], [3.106, 3.586, 2.193], [0.0, 0.0, 2.781], [7.765, 2.69, 2.781], [6.212, 5.38, 2.781], [4.659, 2.69, 2.781], [0.0, 0.0, 4.681], [7.765, 2.689, 4.681], [6.211, 5.38, 4.679], [4.66, 2.689, 4.684], [4.658, 0.894, 5.271], [6.213, 3.589, 5.271], [1.554, 0.896, 5.275], [3.105, 3.586, 5.269], [3.1, 3.589, 7.167], [4.654, 0.884, 7.172], [6.22, 3.596, 7.172], [1.558, 0.894, 7.179], [4.662, 2.687, 7.732], [3.105, 5.378, 7.759], [7.765, 2.691, 7.759], [3.106, -0.0, 7.786], [4.66, 2.688, 9.595], [0.025, 0.02, 9.662], [1.548, 2.658, 9.662], [3.091, 0.008, 9.725], [1.548, 0.9, 10.245], [3.119, 3.578, 10.283], [4.666, 0.895, 10.32], [6.216, 3.58, 10.32], [8.056, 4.32, 12.244], [4.93, 2.546, 12.48], [1.101, 1.136, 12.394], [5.419, 0.466, 14.742], [6.974, 3.171, 14.745], [3.543, 3.351, 14.865], [2.309, 0.48, 14.923], [7.003, 4.944, 17.131], [5.392, 2.284, 17.175], [3.914, 5.013, 17.206], [2.288, 2.212, 17.203], [6.961, 1.389, 19.533], [8.538, 4.068, 19.468], [3.865, 1.354, 19.511], [5.443, 4.067, 19.514]]}}], "notes_on_the_results": {"notes": ["the search could add or remove atoms at the chemical potentials given, as if from a reservoir, and the interface energy includes what that gained; had the two crystals been their only source, with pure elements left over, the same cells would give 2.36 J/m², or less if those elements reacted in turn"]}, "run_times": ["structure search with the learned potential PET-MAD (95 atoms): 369 s on 16 vCPUs (AMD EPYC).", "r²SCAN relaxation in our DFT code (95 atoms): 293 s on 16 vCPUs (Intel Xeon).", "r²SCAN single point in our DFT code (95 atoms): 422 s on 16 vCPUs (Intel Xeon)."]}